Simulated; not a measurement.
{"what": "Decomposition of WO3 in the gas", "formula": "WO3", "about": "The first step by which one uncharged molecule falls into two, in the gas, which competes with atomic layer deposition. Routes of several steps, chains of radicals, reactions between molecules and those on surfaces weren't searched, and any of them can be far faster. The molecule is a precursor, a co-reactant or a possible by-product of a cycle that deposits a conductor, and may never have been made. Formulas show which atoms are joined, and no multiple bonds.", "method": {"program": "The DFT code, in Gaussian basis sets, with all electrons and scalar relativity (X2C), but for the values that are marked as in plane waves.", "search": "The learned potential OrbMol-v2 searched each species' shapes, conformers and spins. It also ranked the breaking of every bond outside a ring, and the usual eliminations, in which an atom or group moves through a ring of up to six to another that then leaves. It sought the saddles of up to six with low products. DFT followed the loss of each ligand from a metal, and what the potential found likeliest of the rest. Retro-ene steps, those that break two bonds of a ring, and most within one alkyl group weren't searched.", "structures": "The lowest few forms of each low spin, and the saddles, were relaxed in PBE0-D3(BJ), which also gave the harmonic vibrations. That used x2c-TZVPPall on C and H, and the energies' basis on other atoms.", "energies": "Single points on those structures, each with a search for lower electronic states, in x2c-TZVPPall (quadruple zeta from K on) with added diffuse functions, and with no counterpoise correction. Open shells are unrestricted, and so is a singlet where that lowers it. Each species has the spin that is lowest in ωB97M-V, which is the main method, and a saddle has the molecule's. ωB97M(2) is a double hybrid, which can fail badly for a partly filled d shell.", "CCSD(T)": "On restricted Hartree–Fock orbitals, in x2c-TZVPPall, plus MP2's change on going to x2c-QZVPPall with added diffuse functions. Hf to Hg instead have cc-pwCVTZ-PP and cc-pwCVQZ-PP, with core potentials. The valence is correlated, with any shells just under it. It isn't extrapolated to a complete basis.", "plane_waves": "Four functionals that are used on metals' surfaces are shown for comparison, and enter no rate. They are PAW single points on the same structures and spins, with 10 Å or more between periodic images, and cutoffs centred on 510 or 570 eV. RPBE has no dispersion, and optB88-vdW is close kin to rev-vdW-DF2, so their agreement shows little.", "thermal_terms": "An ideal gas of rigid rotors with unscaled harmonic vibrations, in one conformer. The entropy of modes under about 100 cm⁻¹ is damped by Grimme's formula. All the methods share these terms, and the spin–orbit shift.", "charges_and_bond_orders": "Intrinsic charges come from the DFT code's own form of intrinsic atomic orbitals, and bond orders are Wiberg–Mayer indices in similar orbitals.", "rates": "A channel with a saddle has transition-state theory's rate, with no tunnelling. One without is a rough ceiling, as no path was calculated: the equilibrium constant, times the rate at which its products would rejoin at every collision of hard spheres 5 Å across. That ceiling and kT/h cap every channel. A barrier to rejoining, a change of spin or the need to line up can make the real rate lower by powers of ten. Each is then slowed to 100 Pa of N2 by Lindemann and Hinshelwood's formula, with strong collisions and harmonic states. They're forward rates alone, and an error of 10 kJ/mol changes one 8-fold at 300 °C. The shared entropies' error can be tenfold too, and isn't in the spread."}, "check_against_measurements": "On 30 measured transition metals' bond enthalpies (nearly all to F, Cl or methyl, and none of them to Zr or Hf), ωB97M-V is off by a mean of 18 kJ/mol (4.8%), and passes the marks that were set beforehand. Those had too few cases like this molecule's fastest channel to check it. Against 5 measured rates of silanes' and aluminium alkyls' eliminations at high pressure, the rates were off by a mean factor of 18.1 in ωB97M-V, 19.8 in PBE0-D3(BJ) and 86.0 in r²SCAN-D4. As free-energy barriers, in ωB97M-V, 8 differences between them of over 0.2 eV (0.68 on average) were 29% off, and 100% had the right sign. So ωB97M-V missed our pass mark (tenfold, with differences under 50% off and 85% right in sign). No transition metal's rate was checked, nor the slowing at low pressure.", "searched": {"starts_of_the_molecule": 20, "channels_ranked_by_the_learned_potential": 2, "saddles_sought": 0, "saddles_that_it_found": 0}, "doubts": ["Some of these results are doubtful; see the notes after them."], "channels": [{"reaction": "WO3 → WO2 + O", "how": "a ligand leaves the metal", "products_less_the_molecule": {"enthalpy_at_298_K_kJ_per_mol": {"ωB97M-V": 574.9, "PBE0-D3(BJ)": 583.5, "r²SCAN-D4": 611.2, "ωB97M(2)": 594.5, "CCSD(T)": 577.4}, "agreement": "They agree on its sign, and span 36 kJ/mol, or 6% of ωB97M-V's.", "the_same_in_plane_waves": {"rev-vdW-DF2": 637.5, "r²SCAN+rVV10": 611.7, "optB88-vdW": 628.5, "RPBE": 604.3}, "spin–orbit_shift_within_those_kJ_per_mol (self-consistent two-component PBE0's)": -3.2, "PBE0-D3(BJ)_entropy_at_298_K_and_1_bar_J_per_mol_K": 145}, "spin": "Reaching the products' lowest spins needs a change of spin, whose crossing wasn't calculated.", "ceiling_on_the_forward_rate_at_300_°C": {"log10_per_s_in_100_Pa_of_N2": {"ωB97M-V": -38.5, "PBE0-D3(BJ)": -39.3, "r²SCAN-D4": -41.7, "ωB97M(2)": -40.3, "CCSD(T)": -38.8}, "in_ωB97M-V": {"at_high_pressure": {"log10_per_s": -34.8, "Arrhenius_energy_kJ_per_mol": 573, "log10_of_the_prefactor_per_s": 17.4}, "log10_of_the_share_of_10_Pa_of_this_reactant_that_this_step_alone_would_split_at_equilibrium": -20.4}}}], "these_channels_together": {"conditions": "10 Pa of the vapour in 100 Pa of N2. In ωB97M-V at 300 °C the fastest is WO3 → WO2 + O, which has only a ceiling. It's for single molecules, with no oligomer counted.", "fastest_of_them_at_300_°C": "the same in every method", "log10_of_the_ceiling_on_the_forward_rate_per_s": {"100 °C": {"ωB97M-V": -66.1, "PBE0-D3(BJ)": -67.3, "r²SCAN-D4": -71.1, "ωB97M(2)": -68.8, "CCSD(T)": -66.4}, "200 °C": {"ωB97M-V": -49.4, "PBE0-D3(BJ)": -50.3, "r²SCAN-D4": -53.3, "ωB97M(2)": -51.5, "CCSD(T)": -49.6}, "300 °C": {"ωB97M-V": -38.5, "PBE0-D3(BJ)": -39.3, "r²SCAN-D4": -41.7, "ωB97M(2)": -40.3, "CCSD(T)": -38.8}, "400 °C": {"ωB97M-V": -31.0, "PBE0-D3(BJ)": -31.6, "r²SCAN-D4": -33.7, "ωB97M(2)": -32.4, "CCSD(T)": -31.2}}, "spread_across_methods_in_powers_of_ten": {"100 °C": 5.0, "200 °C": 3.9, "300 °C": 3.2, "400 °C": 2.7}, "°C_at_which_the_ceiling_on_the_forward_rate_reaches_0.01_per_s": {"ωB97M-V": "over 800", "PBE0-D3(BJ)": "over 800", "r²SCAN-D4": "over 800", "ωB97M(2)": "over 800", "CCSD(T)": "over 800"}, "°C_at_which_WO3 → WO2 + O_alone_would_split_1%_of_10_Pa_of_its_reactant_at_equilibrium": {"ωB97M-V": "over 800", "PBE0-D3(BJ)": "over 800", "r²SCAN-D4": "over 800", "ωB97M(2)": "over 800", "CCSD(T)": "over 800"}}, "species": [{"species": "WO3", "spin_in_ωB97M-V": "singlet", "in_PBE0-D3(BJ)": {"ligands": [{"ligand": "O", "count": 3, "distances_Å": {"W–O": [1.71]}, "summed_bond_order": 1.78, "intrinsic_charge_e": -0.6}], "centre's_charge_e": {"intrinsic": 1.8, "Bader": 2.69}, "dipole_moment_D": 5.62, "highest_filled_level_eV": -8.93, "orbital_gap_eV": 4.0, "zero_point_energy_kJ_per_mol": 23.9, "entropy_at_298_K_J_per_mol_K": 289, "atoms_Å": "W 0.000 0.000 0.000; O -1.106 0.643 1.134; O 0.033 1.053 -1.346; O -0.619 -1.502 -0.532"}}, {"species": "WO2", "spin_in_ωB97M-V": "broken-symmetry singlet", "spins_relaxed_in_DFT": ["singlet", "triplet"], "other_low_spins'_electronic_energies_over_it_kJ_per_mol": {"triplet": {"ωB97M-V": 20.7, "PBE0-D3(BJ)": 12.4, "r²SCAN-D4": 12.0, "ωB97M(2)": 24.8}}, "in_PBE0-D3(BJ)": {"ligands": [{"ligand": "O", "count": 2, "distances_Å": {"W–O": [1.678]}, "summed_bond_order": 2.07, "intrinsic_charge_e": -0.52}], "centre's_charge_e": {"intrinsic": 1.04, "Bader": 1.71}, "atoms_Å": "W 0.000 0.000 0.000; O 0.652 0.683 1.387; O 0.245 -1.656 0.117"}}, {"species": "O", "spin_in_ωB97M-V": "triplet", "other_low_spins'_electronic_energies_over_it_kJ_per_mol": {"broken-symmetry singlet": {"ωB97M-V": 85.8, "PBE0-D3(BJ)": 72.3, "r²SCAN-D4": 61.5, "ωB97M(2)": 87.5}}}], "relaxed_again_in_plane_waves": {"method": "From the same search, relaxed in rev-vdW-DF2 with the spin held, and with vibrations by finite differences. Its entropy is harmonic, at 1 bar, with softer modes raised to 50 cm⁻¹.", "species": [{"species": "WO3", "in_rev-vdW-DF2": {"spin": "singlet", "entropy_at_298_K_J_per_mol_K": 290, "wavenumbers_cm⁻¹_(imaginary_as_negative)": "298 343 343 918 918 995"}}]}, "notes_on_the_results": {"doubts": ["The fastest channel, WO3 → WO2 + O, needs a change of spin, so its real rate may be lower by many powers of ten.", "In ωB97M-V, WO2 is a mixture of spins (⟨S²⟩ is 0.44, against 0.00 for a pure singlet), and its energy isn't corrected for that."]}, "run_times": ["search over shapes, conformers and spins, with the learned potential OrbMol-v2, 2 runs (3 to 4 atoms): 15 to 18 s each on 4 vCPUs (AMD EPYC, Intel Xeon).", "rev-vdW-DF2 relaxations and vibrations in plane waves, in the DFT code (4 atoms): 700 s on 8 vCPUs (Intel Xeon).", "single points in four functionals in plane waves, in the DFT code, 5 runs (1 to 4 atoms): 57 to 320 s each on 8 vCPUs (AMD EPYC, Intel Xeon).", "PBE0-D3(BJ) relaxations and vibrations, in the DFT code, 3 runs (1 to 4 atoms): 7 to 778 s each on 4 vCPUs (AMD EPYC, Intel Xeon).", "single points in four functionals, with PBE0's charges and bond orders, in the DFT code, 5 runs (1 to 4 atoms): 4 to 215 s each on 4 vCPUs (AMD EPYC, Intel Xeon).", "survey of the ways to fall apart, with the learned potential OrbMol-v2 (4 atoms): 24 s on 4 vCPUs (Intel Xeon).", "PBE0 single points without and with spin–orbit coupling, in the DFT code, 3 runs (1 to 4 atoms): 5 to 26 s each on 4 vCPUs (AMD EPYC, Intel Xeon).", "CCSD(T) in a triple-zeta basis, and MP2 in a quadruple-zeta one, in the DFT code, 2 runs (3 to 4 atoms): 17 to 21 s each on 8 vCPUs (AMD EPYC, Intel Xeon).", "CCSD(T) in a triple-zeta basis, and MP2 in a quadruple-zeta one, in the DFT code (1 atoms): 3 s on 4 vCPUs (AMD EPYC)."]}